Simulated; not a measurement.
{"series": "added HF, on bare diamond(100), with symmetric dimers (2×1)", "what_changes": "the coverage", "about": "These values are gathered from the members' own records, and the series may have further members that aren't given here. A pair of members is compared in the methods that have both. The methods disagree on it if two put it in opposite orders, each by more than any stated margin, and it's otherwise too close to tell if one is within that margin. Signs are counted likewise. A percentage is null where the mean size is within the margin. Agreement between methods doesn't show that they're right.", "quantities": [{"quantity": "the mean energy of HF(g) → HF(surface, split or whole), in eV", "methods_and_checks": ["r²SCAN+rVV10, on the lowest structures that a search on learned potentials and DFT's relaxations found. A mean or a change counts from the starting surface. RPBE, rev-vdW-DF2 and HSE06 are single points on the r²SCAN+rVV10 structures and lattice, and of those only rev-vdW-DF2 has dispersion. The cell keeps the untreated lattice, so a modified layer can be strained. Energies have no zero-point, thermal or spin–orbit terms, and none is a barrier. Against measurements, r²SCAN+rVV10 overbound atoms on metals by a mean 12% of their bonds (28% for halogens), where RPBE erred by 5%, and its shifts of levels were off by 38%. Both missed our marks. No binding energy was checked on a semiconductor."], "members": [{"member": "1.0 per nm², or 1/16 for each (1×1) cell of the unreconstructed face", "note": "The added atoms lie on the surface, and break none of its back bonds. Still whole: 0 of the 1 HF.", "r²SCAN+rVV10": -3.28, "RPBE": -2.71, "rev-vdW-DF2": -3.06, "HSE06": -3.19}, {"member": "4.0 per nm², or 1/4 for each (1×1) cell of the unreconstructed face", "note": "The added atoms lie on the surface, and break none of its back bonds. Still whole: 0 of the 4 HF.", "r²SCAN+rVV10": -3.3, "RPBE": -2.73, "rev-vdW-DF2": -3.08, "HSE06": -3.21}, {"member": "7.9 per nm², or 1/2 for each (1×1) cell of the unreconstructed face", "note": "The added atoms lie on the surface, and break none of its back bonds. Still whole: 0 of the 8 HF.", "r²SCAN+rVV10": -3.29, "RPBE": -2.66, "rev-vdW-DF2": -3.05, "HSE06": -3.15}, {"member": "11.9 per nm², or 3/4 for each (1×1) cell of the unreconstructed face", "note": "The added atoms lie on the surface, and break none of its back bonds. Still whole: 4 of the 12 HF.", "r²SCAN+rVV10": -2.32, "RPBE": -1.82, "rev-vdW-DF2": -2.14, "HSE06": -2.19}, {"member": "15.8 per nm², or 1 for each (1×1) cell of the unreconstructed face", "note": "The added atoms lie on the surface, and break none of its back bonds. Still whole: 8 of the 16 HF.", "r²SCAN+rVV10": -1.86, "RPBE": -1.41, "rev-vdW-DF2": -1.71, "HSE06": -1.72}], "agreement": {"margin": 0.03, "all methods": {"on_each_member's_sign": {"agree": 5, "disagree": 0}, "on_each_pair's_order": {"agree": 7, "disagree": 0, "too_close_to_tell": 3}}, "RPBE against r²SCAN+rVV10": {"on_each_member's_sign": {"agree": 5, "disagree": 0}, "on_each_pair's_order": {"agree": 7, "disagree": 0, "too_close_to_tell": 3}, "mean_difference": 0.544, "mean_absolute_difference_as_percent_of_the_mean_size": 19.4, "mean_absolute_difference_in_changes_between_members_as_percent_of_their_mean_size": 11.2}, "rev-vdW-DF2 against r²SCAN+rVV10": {"on_each_member's_sign": {"agree": 5, "disagree": 0}, "on_each_pair's_order": {"agree": 7, "disagree": 0, "too_close_to_tell": 3}, "mean_difference": 0.202, "mean_absolute_difference_as_percent_of_the_mean_size": 7.2, "mean_absolute_difference_in_changes_between_members_as_percent_of_their_mean_size": 5.7}, "HSE06 against r²SCAN+rVV10": {"on_each_member's_sign": {"agree": 5, "disagree": 0}, "on_each_pair's_order": {"agree": 7, "disagree": 0, "too_close_to_tell": 3}, "mean_difference": 0.118, "mean_absolute_difference_as_percent_of_the_mean_size": 4.2, "mean_absolute_difference_in_changes_between_members_as_percent_of_their_mean_size": 3.9}}}, {"quantity": "the rise of the vacuum level over the slab's inside, in eV", "methods_and_checks": ["r²SCAN+rVV10, on the lowest structures that a search on learned potentials and DFT's relaxations found. A mean or a change counts from the starting surface. RPBE, rev-vdW-DF2 and HSE06 are single points on the r²SCAN+rVV10 structures and lattice, and of those only rev-vdW-DF2 has dispersion. The cell keeps the untreated lattice, so a modified layer can be strained. Energies have no zero-point, thermal or spin–orbit terms, and none is a barrier. Against measurements, r²SCAN+rVV10 overbound atoms on metals by a mean 12% of their bonds (28% for halogens), where RPBE erred by 5%, and its shifts of levels were off by 38%. Both missed our marks. No binding energy was checked on a semiconductor."], "members": [{"member": "1.0 per nm², or 1/16 for each (1×1) cell of the unreconstructed face", "r²SCAN+rVV10": -0.05, "RPBE": -0.07, "rev-vdW-DF2": -0.07, "HSE06": -0.04}, {"member": "4.0 per nm², or 1/4 for each (1×1) cell of the unreconstructed face", "r²SCAN+rVV10": -0.17, "RPBE": -0.26, "rev-vdW-DF2": -0.28, "HSE06": -0.17}, {"member": "7.9 per nm², or 1/2 for each (1×1) cell of the unreconstructed face", "r²SCAN+rVV10": -0.28, "RPBE": -0.35, "rev-vdW-DF2": -0.37, "HSE06": -0.22}, {"member": "11.9 per nm², or 3/4 for each (1×1) cell of the unreconstructed face", "r²SCAN+rVV10": 0.22, "RPBE": 0.15, "rev-vdW-DF2": 0.12, "HSE06": 0.28}, {"member": "15.8 per nm², or 1 for each (1×1) cell of the unreconstructed face", "r²SCAN+rVV10": 0.13, "RPBE": 0.07, "rev-vdW-DF2": 0.03, "HSE06": 0.21}], "agreement": {"margin": 0.03, "all methods": {"on_each_member's_sign": {"agree": 4, "disagree": 0, "too_close_to_tell": 1}, "on_each_pair's_order": {"agree": 10, "disagree": 0}}, "RPBE against r²SCAN+rVV10": {"on_each_member's_sign": {"agree": 5, "disagree": 0}, "on_each_pair's_order": {"agree": 10, "disagree": 0}, "mean_difference": -0.062, "mean_absolute_difference_as_percent_of_the_mean_size": 36.5, "mean_absolute_difference_in_changes_between_members_as_percent_of_their_mean_size": 11.5}, "rev-vdW-DF2 against r²SCAN+rVV10": {"on_each_member's_sign": {"agree": 4, "disagree": 0, "too_close_to_tell": 1}, "on_each_pair's_order": {"agree": 10, "disagree": 0}, "mean_difference": -0.084, "mean_absolute_difference_as_percent_of_the_mean_size": 49.4, "mean_absolute_difference_in_changes_between_members_as_percent_of_their_mean_size": 14.6}, "HSE06 against r²SCAN+rVV10": {"on_each_member's_sign": {"agree": 5, "disagree": 0}, "on_each_pair's_order": {"agree": 10, "disagree": 0}, "mean_difference": 0.042, "mean_absolute_difference_as_percent_of_the_mean_size": 24.7, "mean_absolute_difference_in_changes_between_members_as_percent_of_their_mean_size": 16.2}}}, {"quantity": "the energy to take off CF(g), in eV", "methods_and_checks": ["r²SCAN+rVV10. Each value is one local removal from the lowest structure that a search found, with ligands from within 5 Å. What stays behind was only relaxed, so a value is an upper bound, and can jump by several eV between members with the atom that was within reach and how well its hole heals. All the methods share those structures, so their agreement doesn't make such a jump a trend in etching. None has been checked against a measurement. RPBE, rev-vdW-DF2 and HSE06 are single points on the r²SCAN+rVV10 structures and lattice, and of those only rev-vdW-DF2 has dispersion. The cell keeps the untreated lattice, so a modified layer can be strained. Energies have no zero-point, thermal or spin–orbit terms, and none is a barrier."], "members": [{"member": "1.0 per nm², or 1/16 for each (1×1) cell of the unreconstructed face", "note": "Bonds cut: 3 C–C. It had 1 of its 1 ligand already. Its own record lists a doubt.", "r²SCAN+rVV10": 8.3, "RPBE": 7.74, "rev-vdW-DF2": 8.59, "HSE06": 8.63}, {"member": "4.0 per nm², or 1/4 for each (1×1) cell of the unreconstructed face", "note": "Bonds cut: 3 C–C. It had 1 of its 1 ligand already. Its own record lists a doubt.", "r²SCAN+rVV10": 8.41, "RPBE": 7.87, "rev-vdW-DF2": 8.7, "HSE06": 8.77}, {"member": "7.9 per nm², or 1/2 for each (1×1) cell of the unreconstructed face", "note": "Bonds cut: 3 C–C. It had 1 of its 1 ligand already.", "r²SCAN+rVV10": 9.17, "RPBE": 8.24, "rev-vdW-DF2": 9.14, "HSE06": 9.42}, {"member": "11.9 per nm², or 3/4 for each (1×1) cell of the unreconstructed face", "note": "Bonds cut: 3 C–C, 1 C–F and 1 F–H. It had 1 of its 1 ligand, but by the net change it left 1 of those behind, and took 1 from other atoms.", "r²SCAN+rVV10": 9.06, "RPBE": 8.11, "rev-vdW-DF2": 9.01, "HSE06": 9.31}, {"member": "15.8 per nm², or 1 for each (1×1) cell of the unreconstructed face", "note": "Bonds cut: 3 C–C. It had 1 of its 1 ligand already.", "r²SCAN+rVV10": 9.09, "RPBE": 7.99, "rev-vdW-DF2": 9.0, "HSE06": 9.27}], "agreement": {"margin": 0.03, "all methods": {"on_each_member's_sign": {"agree": 5, "disagree": 0}, "on_each_pair's_order": {"agree": 9, "disagree": 0, "too_close_to_tell": 1}}, "RPBE against r²SCAN+rVV10": {"on_each_member's_sign": {"agree": 5, "disagree": 0}, "on_each_pair's_order": {"agree": 9, "disagree": 0, "too_close_to_tell": 1}, "mean_difference": -0.816, "mean_absolute_difference_as_percent_of_the_mean_size": 9.3, "mean_absolute_difference_in_changes_between_members_as_percent_of_their_mean_size": 62.4}, "rev-vdW-DF2 against r²SCAN+rVV10": {"on_each_member's_sign": {"agree": 5, "disagree": 0}, "on_each_pair's_order": {"agree": 9, "disagree": 0, "too_close_to_tell": 1}, "mean_difference": 0.082, "mean_absolute_difference_as_percent_of_the_mean_size": 1.7, "mean_absolute_difference_in_changes_between_members_as_percent_of_their_mean_size": 45.5}, "HSE06 against r²SCAN+rVV10": {"on_each_member's_sign": {"agree": 5, "disagree": 0}, "on_each_pair's_order": {"agree": 9, "disagree": 0, "too_close_to_tell": 1}, "mean_difference": 0.274, "mean_absolute_difference_as_percent_of_the_mean_size": 3.1, "mean_absolute_difference_in_changes_between_members_as_percent_of_their_mean_size": 18.2}}}, {"quantity": "the energy to take off CF₂(g), in eV", "methods_and_checks": ["r²SCAN+rVV10. Each value is one local removal from the lowest structure that a search found, with ligands from within 5 Å. What stays behind was only relaxed, so a value is an upper bound, and can jump by several eV between members with the atom that was within reach and how well its hole heals. All the methods share those structures, so their agreement doesn't make such a jump a trend in etching. None has been checked against a measurement. RPBE, rev-vdW-DF2 and HSE06 are single points on the r²SCAN+rVV10 structures and lattice, and of those only rev-vdW-DF2 has dispersion. The cell keeps the untreated lattice, so a modified layer can be strained. Energies have no zero-point, thermal or spin–orbit terms, and none is a barrier."], "members": [{"member": "4.0 per nm², or 1/4 for each (1×1) cell of the unreconstructed face", "note": "Bonds cut: 2 C–F and 3 C–C. It had none of its 2 ligands, and took 2 from other atoms.", "r²SCAN+rVV10": 8.4, "RPBE": 7.39, "rev-vdW-DF2": 8.32, "HSE06": 8.51}, {"member": "7.9 per nm², or 1/2 for each (1×1) cell of the unreconstructed face", "note": "Bonds cut: 3 C–C, 1 C–H and 2 C–F. It had none of its 2 ligands, and took 2 from other atoms.", "r²SCAN+rVV10": 8.45, "RPBE": 7.34, "rev-vdW-DF2": 8.4, "HSE06": 8.54}, {"member": "11.9 per nm², or 3/4 for each (1×1) cell of the unreconstructed face", "note": "Bonds cut: 3 C–C, 1 C–H and 2 C–F. It had none of its 2 ligands, and took 2 from other atoms.", "r²SCAN+rVV10": 8.34, "RPBE": 7.24, "rev-vdW-DF2": 8.28, "HSE06": 8.46}, {"member": "15.8 per nm², or 1 for each (1×1) cell of the unreconstructed face", "note": "Bonds cut: 1 F–H, 3 C–C, 1 C–H and 1 C–F. It had none of its 2 ligands, and took 2 from other atoms.", "r²SCAN+rVV10": 5.9, "RPBE": 5.0, "rev-vdW-DF2": 5.68, "HSE06": 6.04}], "agreement": {"margin": 0.03, "all methods": {"on_each_member's_sign": {"agree": 4, "disagree": 0}, "on_each_pair's_order": {"agree": 5, "disagree": 1}}, "RPBE against r²SCAN+rVV10": {"on_each_member's_sign": {"agree": 4, "disagree": 0}, "on_each_pair's_order": {"agree": 5, "disagree": 1}, "mean_difference": -1.03, "mean_absolute_difference_as_percent_of_the_mean_size": 13.3, "mean_absolute_difference_in_changes_between_members_as_percent_of_their_mean_size": 9.3}, "rev-vdW-DF2 against r²SCAN+rVV10": {"on_each_member's_sign": {"agree": 4, "disagree": 0}, "on_each_pair's_order": {"agree": 6, "disagree": 0}, "mean_difference": -0.103, "mean_absolute_difference_as_percent_of_the_mean_size": 1.3, "mean_absolute_difference_in_changes_between_members_as_percent_of_their_mean_size": 6.9}, "HSE06 against r²SCAN+rVV10": {"on_each_member's_sign": {"agree": 4, "disagree": 0}, "on_each_pair's_order": {"agree": 5, "disagree": 0, "too_close_to_tell": 1}, "mean_difference": 0.115, "mean_absolute_difference_as_percent_of_the_mean_size": 1.5, "mean_absolute_difference_in_changes_between_members_as_percent_of_their_mean_size": 2.1}}}, {"quantity": "the energy to take off CF₄(g), in eV", "methods_and_checks": ["r²SCAN+rVV10. Each value is one local removal from the lowest structure that a search found, with ligands from within 5 Å. What stays behind was only relaxed, so a value is an upper bound, and can jump by several eV between members with the atom that was within reach and how well its hole heals. All the methods share those structures, so their agreement doesn't make such a jump a trend in etching. None has been checked against a measurement. RPBE, rev-vdW-DF2 and HSE06 are single points on the r²SCAN+rVV10 structures and lattice, and of those only rev-vdW-DF2 has dispersion. The cell keeps the untreated lattice, so a modified layer can be strained. Energies have no zero-point, thermal or spin–orbit terms, and none is a barrier."], "members": [{"member": "4.0 per nm², or 1/4 for each (1×1) cell of the unreconstructed face", "note": "Bonds cut: 4 C–F and 4 C–C. It had none of its 4 ligands, and took 4 from other atoms. With the rest in its lowest known form it would be 8.68 eV in r²SCAN+rVV10.", "r²SCAN+rVV10": 12.6, "RPBE": 11.74, "rev-vdW-DF2": 13.1, "HSE06": 12.82}, {"member": "7.9 per nm², or 1/2 for each (1×1) cell of the unreconstructed face", "note": "Bonds cut: 3 C–C, 1 C–H and 4 C–F. It had none of its 4 ligands, and took 4 from other atoms.", "r²SCAN+rVV10": 8.37, "RPBE": 7.17, "rev-vdW-DF2": 8.45, "HSE06": 8.27}, {"member": "11.9 per nm², or 3/4 for each (1×1) cell of the unreconstructed face", "note": "Bonds cut: 3 C–C, 1 F–H and 2 C–F. It had 1 of its 4 ligands, and took 3 from other atoms.", "r²SCAN+rVV10": 6.19, "RPBE": 5.14, "rev-vdW-DF2": 6.32, "HSE06": 6.17}, {"member": "15.8 per nm², or 1 for each (1×1) cell of the unreconstructed face", "note": "Bonds cut: 2 F–H, 3 C–C, 1 C–H and 2 C–F. It had none of its 4 ligands, and took 4 from other atoms.", "r²SCAN+rVV10": 5.12, "RPBE": 4.12, "rev-vdW-DF2": 4.98, "HSE06": 4.94}], "agreement": {"margin": 0.03, "all methods": {"on_each_member's_sign": {"agree": 4, "disagree": 0}, "on_each_pair's_order": {"agree": 6, "disagree": 0}}, "RPBE against r²SCAN+rVV10": {"on_each_member's_sign": {"agree": 4, "disagree": 0}, "on_each_pair's_order": {"agree": 6, "disagree": 0}, "mean_difference": -1.03, "mean_absolute_difference_as_percent_of_the_mean_size": 12.7, "mean_absolute_difference_in_changes_between_members_as_percent_of_their_mean_size": 4.3}, "rev-vdW-DF2 against r²SCAN+rVV10": {"on_each_member's_sign": {"agree": 4, "disagree": 0}, "on_each_pair's_order": {"agree": 6, "disagree": 0}, "mean_difference": 0.143, "mean_absolute_difference_as_percent_of_the_mean_size": 2.6, "mean_absolute_difference_in_changes_between_members_as_percent_of_their_mean_size": 8.0}, "HSE06 against r²SCAN+rVV10": {"on_each_member's_sign": {"agree": 4, "disagree": 0}, "on_each_pair's_order": {"agree": 6, "disagree": 0}, "mean_difference": -0.02, "mean_absolute_difference_as_percent_of_the_mean_size": 1.6, "mean_absolute_difference_in_changes_between_members_as_percent_of_their_mean_size": 5.2}}}]}